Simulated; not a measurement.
{"formula": "FeGe4P4", "space_group": "P1", "property": "second-order optical susceptibility", "method": {"name": "r²SCAN perturbation theory to third order, for the electrons at low frequency with the ions held", "program": "The DFT code, with our own scripts for the figures over directions", "known_error": "In our tests on CdTe, ZnGeP₂, GaAs and ZnO, whose gaps in r²SCAN are under 1.5 eV, the largest entries were 1.2, 1.2, 1.35 and 3.2 times those measured with infrared light (ZnO's by Zu et al., arXiv:2304.14532), and a smaller entry was far rougher."}, "notes": ["The response has local fields but no excitons, and keeps r²SCAN's own gap, which is about 1.1 eV on its k-mesh, though a mesh can miss the band edges.", "d is half of χ⁽²⁾, in Voigt's notation with x along a and y in the plane of a and b. Symmetry, and Kleinman's at low frequency, gives the entries that aren't listed, and all change sign in the inverted crystal.", "A powder's d is Kurtz and Perry's root mean square over orientations, which ignores phase matching. The largest d is a size, without its sign.", "The remaining notes are on the crystal's structure and ground state.", "r²SCAN puts the magnetic metals Cr, Fe and Co too low in energy beside many of their compounds, so one that has been made can seem unstable, most of all where that element is among its competing phases."], "structure": {"cell": {"a": 5.015, "b": 5.696, "c": 6.232, "alpha": 85.43, "beta": 68.57, "gamma": 70.45}, "sites": [["Fe", "1a", 0, 0, 0], ["Ge", "1a", 0.2385, 0.3273, 0.4275], ["Ge", "1a", 0.3456, 0.5839, 0.8851], ["Ge", "1a", 0.6757, 0.7654, 0.2153], ["Ge", "1a", 0.8419, 0.963, 0.6921], ["P", "1a", 0.1503, 1.0018, 0.3008], ["P", "1a", 0.3185, 0.2039, 0.7722], ["P", "1a", 0.6429, 0.3807, 0.1135], ["P", "1a", 0.761, 0.6288, 0.5624]], "relaxed_in": "r²SCAN", "starting_structure": "a calculated one from the Alexandria database"}, "values": {"powder_d_pm_per_V": 93.9, "largest_d_with_pump_and_harmonic_polarised_alike_pm_per_V": 178, "light_polarised_for_that_d": "at θ = 72° from z and φ = 57° from x", "d_pm_per_V": {"d22": -130, "d11": -75.5, "d33": -57.2, "d16": -41.0, "d12": -34.6, "d23": -30.7, "d14": -22.5, "d32": -19.7, "d31": -17.2, "d13": 0.87}, "refractive_indices_for_light_polarised": {"at θ = 44° from z and φ = −34° from x": 3.952, "at θ = 79° from z and φ = 68° from x": 4.045, "at θ = 48° from z and φ = 167° from x": 4.188}, "miller_ratio_pm_per_V": 0.025}, "ground_state": {"method": "r²SCAN", "program": "dft", "energy_above_hull_meV_per_atom": 72, "magnetic_order": "none"}, "notes_on_the_results": {"notes": ["Miller's ratio is the powder's d over the cube of the mean linear susceptibility. The run bounds its own numerical error at 0.21 pm/V in an entry of d.", "The remaining notes are on the crystal's structure and ground state.", "At its size, the gap in r²SCAN is typically 20 to 40% too narrow, by our tests, and can be under half the real one."]}, "run_times": {"this_property": ["r²SCAN DFPT Raman tensors and χ⁽²⁾ with their ground state (9 atoms, 80 k-points, 336-point k-mesh for the density and further k-points of its own for the field's response): 17 min on 16 vCPUs (Intel Xeon)."]}}